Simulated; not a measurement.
{"title": "On LaF₃(0001), SiHCl(CH₃)₂ hands one Cl to one La atom, and leaves with one of the surface's halogen atoms", "sort": "barrier of a ligand exchange", "process": "A model of a step in thermal atomic layer etching. Materials and reagents are varied systematically, so this pair needn't be a known or workable etch.", "equation": "F* + SiHCl(CH₃)₂ → Cl* + SiHF(CH₃)₂", "notation": "A star marks what is bound to the surface. Each gas is the one written molecule, though some would condense or form dimers, as those of Al and Ga do strongly.", "surface": "LaF₃(0001). The reacting atom is one of the top La atoms, chosen for its low coordination. It starts with 9 F as neighbours, of which no F is terminal. Only paths that hand the ligand to that atom were searched.", "series": [{"series": "On fluorides and fluorinated surfaces, SiHCl(CH₃)₂ hands one Cl to a metal atom, and leaves with one of the surface's halogen atoms", "what_changes": "the surface", "here": "LaF₃(0001)"}, {"series": "On LaF₃(0001), a reagent hands one Cl to one La atom, and leaves with one of the surface's halogen atoms", "what_changes": "the reagent", "here": "SiHCl(CH₃)₂"}, {"series": "On LaF₃(0001), a compound of Si hands one Cl to one La atom, and leaves with one of the surface's halogen atoms", "what_changes": "the ligands that stay", "here": "SiHCl(CH₃)₂"}], "method": {"slab": "The slab was cut from the crystal, at r²SCAN+rVV10's lattice, as a stoichiometric and nonpolar one whose ending the learned potential PET-MAD chose. Both its sides were relaxed in r²SCAN+rVV10 before its lowest atoms were held. For this record DFT relaxed all but the 24 held atoms of the slab's 108 (La₂₇F₈₁), in a periodic cell of 12.39 by 12.39 Å at 60° (1.33 nm²) that is 27.5 Å high.", "dft": "Plane-wave PAW DFT in our DFT code, with a cutoff of 570 eV (around which the plane waves fade out), the Γ point alone, Gaussian smearing of 0.02 eV and a dipole correction. Each gas is one molecule in a box, at the same cutoff. Structures were converged on r²SCAN+rVV10's own forces, to 0.03 eV/Å unless a doubt says otherwise, by our optimiser, in which a learned potential only chooses the next point. Each energy is then a single point with a search for lower electronic states, magnetic ones included. The values in HSE06-D3(BJ), rev-vdW-DF2, RPBE and ωB97M-V are such single points on r²SCAN+rVV10's structures, and not those methods' own minima or saddles. RPBE has no dispersion term, so can put a state that dispersion binds, as it does a large adsorbed molecule, far too high. VASP 6.6.1 repeated r²SCAN+rVV10's single points, with its own PAW datasets and a cutoff of 600 eV.", "search": "Paths were searched with the potential PET-MAD (PET-MAD-S 1.6, learned from r²SCAN without spin), with D3(BJ) added. From 16 choices of reacting atoms it relaxed 216 poses with the bonds half made, tried to climb from 36 of them to saddles, and drove the bonds from 20 other starts, and found 26 paths, repeats included. The choices were of these sorts: Si goes to a bridging F of the same La atom; Si goes to a bridging F that isn't bonded to that La atom. 6 of the lowest paths were then tried in DFT. The record gives one that runs downhill from the gas if there is one, and otherwise the lowest, preferring those without side reactions. Each saddle has a negative curvature in DFT, and was followed down on both sides. A lower path, or another reaction altogether, may exist. Any barrier between the gas and the path's start wasn't searched for in DFT. Where a path's products lie above its saddle, it was ranked mostly by their energy in the potential. The potential also searched for deeper bound states, from about 30 starts in which the ligand had already passed.", "zero_point_terms": "They are harmonic, from the vibrations of 14 atoms at and around the reacting bonds, with all the others held.", "warnings": "The optimiser's points go through the program's interface for dynamics, which can warn of a trajectory's energy whenever the search jumps to an unrelated structure. A real change of electronic state at a given structure shows against its single point, and is then listed as a doubt."}, "known_errors": ["This sort missed our check against the temperatures at which chlorosilanes begin to exchange Cl for F on fluoride powders, which tests only an order. Over 14 cases, the path's highest point over the free reagent in r²SCAN+rVV10 put 16 of 22 like pairs (73%) in the measured order, where the mark was 75% and chance gives 50%. No other reagent or sort of surface was tested. Si(CH₃)₄, which doesn't react, lay above SiCl₄ on 5 of the 5 fluorides that have both values, where the mark was 5 of 6. No single step's measured barrier was found.", "A search with twice the effort and another seed led DFT to a highest saddle or a product over 0.1 eV lower in 8 of 28 repeated cases (by up to 1.19 eV), and to another sort of outcome in 3. On bare oxides alone, it found a lower one in 4 of 7. A finer k-mesh changed 14 cases' energies by 0.003 eV on average (0.4% of their mean size), and by at most 0.01.", "Molecules and crystals passed our check of the changes between like cases, against measured or tabulated enthalpies, which include the vibrations that these energies lack. r²SCAN+rVV10's mean errors, with their shares of the enthalpies' mean size, were 0.17 eV (5%) for 19 sublimations of halides, 0.10 eV (9%) for 13 gaseous dimers and adducts, 0.31 eV (33%) for 9 gas reactions that each exchange two to four F for Cl (half of it from InF₃ alone) and 0.33 eV (35%) for 4 reactions that form gaseous acetylacetonates. In the first two groups its values mostly lie above the enthalpies. On r²SCAN+rVV10's structures the four shares were 4, 8, 50 and 52% in HSE06-D3(BJ); 11, 10, 39 and 46% in rev-vdW-DF2; 43, 42, 41 and 53% in RPBE; 4, 5, 35 and 24% in ωB97M-V.", "Energies are electronic ones, extrapolated to no smearing, with no zero-point, thermal or entropy terms and no spin–orbit coupling. They hold for this slab and coverage, and the slab's size wasn't varied for this case."], "doubts": ["Some of these results are doubtful; see the notes after them."], "reacting_bonds": {"site_and_mechanism": "Si goes to a bridging F of the same La atom", "bonds_to_form": ["Cl111–La27", "Si109–F99"], "bonds_to_break": ["Si109–Cl111"], "bonds_free_to_break_or_stay": ["F99–La27"]}, "outcome": "One saddle was found on the path. Off this path, a larger rise is the leaving molecule's desorption (with any later settling of the surface), after the exchange, from the most strongly bound state that a separate search found.", "values": [{"quantity": "barrier", "definition": "The energy of the saddle less that of the adsorbed complex. The path itself starts 0.07 eV above the latter, and no barrier between those two was calculated.", "eV": {"r²SCAN+rVV10": 0.57, "HSE06-D3(BJ)": 0.57, "rev-vdW-DF2": 0.61, "RPBE": 0.8, "ωB97M-V": 0.57, "r²SCAN+rVV10 in VASP": 0.59}, "agreement": "The slab's 4 methods with dispersion span 0.04 eV, or 7% of r²SCAN+rVV10's value.", "zero_point_term_to_add_eV": {"r²SCAN+rVV10": 0.0}}, {"quantity": "saddle's energy from the gas", "definition": "The energy of the saddle less that of the reactants apart. It's negative where the saddle lies below the gas's level.", "eV": {"r²SCAN+rVV10": -0.05, "HSE06-D3(BJ)": -0.1, "rev-vdW-DF2": 0.13, "RPBE": 1.16, "ωB97M-V": -0.08, "r²SCAN+rVV10 in VASP": -0.03}, "agreement": "The slab's 4 methods with dispersion disagree on the sign, and span 0.23 eV. RPBE, without dispersion, has the opposite sign to r²SCAN+rVV10.", "zero_point_term_to_add_eV": {"r²SCAN+rVV10": 0.04}}, {"quantity": "reverse barrier", "definition": "The energy of the saddle less that of the path's end.", "eV": {"r²SCAN+rVV10": 0.22, "HSE06-D3(BJ)": 0.26, "rev-vdW-DF2": 0.21, "RPBE": 0.28, "ωB97M-V": 0.2, "r²SCAN+rVV10 in VASP": 0.23}, "agreement": "The slab's 4 methods with dispersion span 0.06 eV, or 27% of r²SCAN+rVV10's value.", "zero_point_term_to_add_eV": {"r²SCAN+rVV10": -0.01}}, {"quantity": "largest rise", "definition": "Each method's own largest rise from one state to a later one, between the reactants and the products, among the path's states that it calculated. In r²SCAN+rVV10 it's from the adsorbed complex to the saddle.", "eV": {"r²SCAN+rVV10": 0.57, "HSE06-D3(BJ)": 0.57, "rev-vdW-DF2": 0.61, "RPBE": 1.16, "ωB97M-V": 0.57, "r²SCAN+rVV10 in VASP": 0.59}, "agreement": "The slab's 4 methods with dispersion span 0.04 eV, or 7% of r²SCAN+rVV10's value.", "zero_point_term_to_add_eV": {"r²SCAN+rVV10": 0.0}}, {"quantity": "adsorption energy", "definition": "The energy of the adsorbed complex less that of the reactants apart. It's negative where the gas binds, before it reacts. Only places near the reacting sites were searched.", "eV": {"r²SCAN+rVV10": -0.62, "HSE06-D3(BJ)": -0.67, "rev-vdW-DF2": -0.48, "RPBE": 0.36, "ωB97M-V": -0.65, "r²SCAN+rVV10 in VASP": -0.62}, "agreement": "The slab's 4 methods with dispersion agree on the sign, and span 0.19 eV, or 31% of r²SCAN+rVV10's value. RPBE, without dispersion, has the opposite sign to r²SCAN+rVV10.", "zero_point_term_to_add_eV": {"r²SCAN+rVV10": 0.04}}, {"quantity": "reaction energy", "definition": "The energy of the products apart less that of the reactants apart. It's negative where the step releases energy. The surface after was relaxed from this path's end, and may not be in its lowest form.", "eV": {"r²SCAN+rVV10": -0.48, "HSE06-D3(BJ)": -0.52, "rev-vdW-DF2": -0.38, "RPBE": -0.18, "ωB97M-V": -0.52, "r²SCAN+rVV10 in VASP": -0.46}, "agreement": "The slab's 4 methods with dispersion agree on the sign, and span 0.14 eV, or 29% of r²SCAN+rVV10's value. RPBE, without dispersion, has the same sign as r²SCAN+rVV10.", "zero_point_term_to_add_eV": {"r²SCAN+rVV10": 0.01}}, {"quantity": "reaction energy before anything leaves", "definition": "The energy of the path's end less that of the reactants apart.", "eV": {"r²SCAN+rVV10": -0.28, "HSE06-D3(BJ)": -0.36, "rev-vdW-DF2": -0.08, "RPBE": 0.88, "ωB97M-V": -0.28, "r²SCAN+rVV10 in VASP": -0.26}, "agreement": "The slab's 4 methods with dispersion agree on the sign, and span 0.28 eV, or 100% of r²SCAN+rVV10's value. RPBE, without dispersion, has the opposite sign to r²SCAN+rVV10.", "zero_point_term_to_add_eV": {"r²SCAN+rVV10": 0.05}}, {"quantity": "desorption energy of what leaves", "definition": "The energy of the products apart less that of the path's end. It includes the surface's relaxation afterwards, and no barrier to it was searched for.", "eV": {"r²SCAN+rVV10": -0.2, "HSE06-D3(BJ)": -0.16, "rev-vdW-DF2": -0.3, "RPBE": -1.05, "ωB97M-V": -0.24, "r²SCAN+rVV10 in VASP": -0.2}, "agreement": "The slab's 4 methods with dispersion agree on the sign, and span 0.14 eV, or 70% of r²SCAN+rVV10's value. RPBE, without dispersion, has the same sign as r²SCAN+rVV10.", "zero_point_term_to_add_eV": {"r²SCAN+rVV10": -0.04}}, {"quantity": "reaction energy once the surface has settled", "definition": "The same equation's energy, with the surface after in the lowest form that a separate search found for the ligand on that atom. It was relaxed by DFT, at a cutoff of 570 eV throughout, and no path to it was calculated. This record's doubts don't cover that form.", "eV": {"r²SCAN+rVV10": -0.55, "rev-vdW-DF2": -0.46, "RPBE": -0.26, "HSE06-D3(BJ)": -0.6, "ωB97M-V": -0.6}, "agreement": "The slab's 4 methods with dispersion agree on the sign, and span 0.14 eV, or 25% of r²SCAN+rVV10's value. RPBE, without dispersion, has the same sign as r²SCAN+rVV10."}, {"quantity": "energy of the deepest bound state that a separate search found", "definition": "From the reactants apart. The potential proposed it, and DFT relaxed it. The way into it wasn't calculated. In it the exchange is done, and the molecule that is to leave is still adsorbed. It has the bonds La14–Cl111 2.92, La15–Cl111 3.11, La19–F99 2.57, La27–Cl111 3.09, F99–Si109 1.64, Si109–H110 1.48, Si109–C112 1.85 and Si109–C116 1.86 Å.", "eV": {"r²SCAN+rVV10": -1.31, "HSE06-D3(BJ)": -1.42, "rev-vdW-DF2": -1.09, "RPBE": -0.17, "ωB97M-V": -1.39, "r²SCAN+rVV10 in VASP": -1.29}, "agreement": "The slab's 4 methods with dispersion agree on the sign, and span 0.33 eV, or 25% of r²SCAN+rVV10's value. RPBE, without dispersion, has the same sign as r²SCAN+rVV10."}, {"quantity": "rise from that state", "definition": "The energy of the leaving gas and the surface that this state leaves (which is lower than the surface after the step), less that state's. It is the leaving molecule's desorption (with any later settling of the surface), after the exchange, from the most strongly bound state that a separate search found. It matters only if the molecule reaches that state. The other values count from the path's own states.", "eV": {"r²SCAN+rVV10": 0.76, "HSE06-D3(BJ)": 0.82, "rev-vdW-DF2": 0.63, "RPBE": -0.1, "ωB97M-V": 0.79, "r²SCAN+rVV10 in VASP": 0.76}, "agreement": "The slab's 4 methods with dispersion span 0.19 eV, or 25% of r²SCAN+rVV10's value. RPBE, without dispersion, has the opposite sign to r²SCAN+rVV10."}], "rate_constants": {"about": "log₁₀ of rates in s⁻¹ over one saddle at one site, by harmonic transition-state theory. Each takes its method's energies, and r²SCAN+rVV10's quantum vibrations of the atoms that the zero-point terms cover, with those under 50 cm⁻¹ raised to that. The spread is that of the methods with dispersion. It isn't the whole error, since tunnelling, other paths, anharmonic motion and the other atoms' entropy are left out. None is given where a barrier is too low for the theory, or from a molecule that the method binds by under 3kT. They haven't been checked against measurements, and aren't rates of growth or etching.", "tables": [{"of": "From the gas over the saddle. It's for a free site and an ideal gas at 1 Torr, and holds while adsorbed molecules mostly desorb again. None is given where they would mostly fill the site.", "rates": [{"celsius": 150, "log10_per_second": {"r²SCAN+rVV10": -0.4, "HSE06-D3(BJ)": 0.1, "rev-vdW-DF2": -2.6, "RPBE": -14.9, "ωB97M-V": -0.1}, "spread_in_decades": 2.7}, {"celsius": 250, "log10_per_second": {"r²SCAN+rVV10": -0.3, "HSE06-D3(BJ)": 0.1, "rev-vdW-DF2": -2.1, "RPBE": -12.1, "ωB97M-V": -0.1}, "spread_in_decades": 2.2}, {"celsius": 350, "log10_per_second": {"r²SCAN+rVV10": -0.3, "HSE06-D3(BJ)": 0.1, "rev-vdW-DF2": -1.8, "RPBE": -10.1, "ωB97M-V": -0.1}, "spread_in_decades": 1.9}]}, {"of": "From the adsorbed complex over the saddle. The molecule can desorb instead, so this doesn't rank gases by how readily they react.", "rates": [{"celsius": 150, "log10_per_second": {"r²SCAN+rVV10": 5.1, "HSE06-D3(BJ)": 5.1, "rev-vdW-DF2": 4.6, "RPBE": null, "ωB97M-V": 5.1}, "spread_in_decades": 0.5}, {"celsius": 250, "log10_per_second": {"r²SCAN+rVV10": 6.4, "HSE06-D3(BJ)": 6.4, "rev-vdW-DF2": 6.0, "RPBE": null, "ωB97M-V": 6.4}, "spread_in_decades": 0.4}, {"celsius": 350, "log10_per_second": {"r²SCAN+rVV10": 7.3, "HSE06-D3(BJ)": 7.2, "rev-vdW-DF2": 6.9, "RPBE": null, "ωB97M-V": 7.2}, "spread_in_decades": 0.4}]}]}, "states": {"about": "All of these are r²SCAN+rVV10's, unless a key names another method. An atom's number is its place in the cell, and a bonded neighbour is any atom within about 1.3 times the sum of the covalent radii, which at a saddle can be a mere contact. Energies count from the surface before the step, with any arriving gas far away. An imaginary wavenumber is from DFT's curvature along a direction that the optimiser's model gave, so its size is a lower limit. A slab's gap and edges are those of the whole thin slab at its k-points, surface states and underside included, so they aren't the material's own. Where a molecule has no bound empty level, its LUMO is a state of its box. The dipole is the whole cell's, and is positive where its positive end is on top.", "in_order": [{"state": "the surface before the step", "is": "a minimum", "lengths_Å": {"F99–La27": 2.43}, "bonded_neighbours_Å": {"La27": "9 F at 2.37 to 2.97", "F99": "La14 2.37, La27 2.43"}, "bader_charges_e": {"La27": 2.39, "F99": -0.79}, "gap_eV": {"r²SCAN+rVV10": 6.93, "HSE06-D3(BJ)": 9.03}, "band_edges_from_the_vacuum_eV": {"r²SCAN+rVV10": {"highest_filled": -8.97, "lowest_empty": -2.04}, "HSE06-D3(BJ)": {"highest_filled": -10.03, "lowest_empty": -1.0}}, "dipole_e_Å": 0.01}, {"state": "the arriving gas", "is": "a molecule of SiC₂H₇Cl", "lengths_Å": {"Si109–Cl111": 2.07}, "bonded_neighbours_Å": {"Si109": "H110 1.48, C112 1.86, C116 1.86, Cl111 2.07", "Cl111": "Si109 2.07"}, "bader_charges_e": {"Si109": 2.92, "Cl111": -0.8}, "homo_lumo_gap_eV": {"r²SCAN+rVV10": 7.35, "HSE06-D3(BJ)": 7.63}}, {"state": "the adsorbed complex", "is": "a minimum off the path, the lowest that was found with the gas whole, which may lie at another site", "energy_eV": -0.62, "lengths_Å": {"Si109–Cl111": 2.09, "Cl111–La27": 3.25, "H110–La5": 2.89}, "bonded_neighbours_Å": {"La5": "9 F at 2.39 to 2.84", "La27": "9 F at 2.39 to 2.86, Cl111 3.25", "Si109": "H110 1.48, C112 1.85, C116 1.86, Cl111 2.09", "H110": "Si109 1.48", "Cl111": "Si109 2.09, La27 3.25"}, "bader_charges_e": {"La5": 2.38, "La27": 2.38, "Si109": 2.92, "H110": -0.7, "Cl111": -0.78, "sum over the atoms from the gas": 0.05}, "gap_eV": {"r²SCAN+rVV10": 6.11, "HSE06-D3(BJ)": 7.67}, "dipole_e_Å": 0.35}, {"state": "the path's start", "is": "a minimum", "energy_eV": -0.55, "lengths_Å": {"Cl111–La27": 3.22, "Si109–F99": 3.09, "Si109–Cl111": 2.1, "F99–La27": 2.42}}, {"state": "the saddle", "is": "a saddle", "energy_eV": -0.05, "lengths_Å": {"Cl111–La27": 3.03, "Si109–F99": 1.91, "Si109–Cl111": 2.25, "F99–La27": 2.56}, "angles_deg": {"Si109–Cl111–La27": 97, "F99–La27–Cl111": 56, "Cl111–Si109–F99": 79, "La27–F99–Si109": 126}, "imaginary_wavenumber_per_cm": 81, "bonded_neighbours_Å": {"La27": "9 F at 2.41 to 2.91, Cl111 3.03", "F99": "Si109 1.91, La14 2.55, La27 2.56", "Si109": "H110 1.53, C112 1.87, C116 1.87, F99 1.91, Cl111 2.25", "Cl111": "Si109 2.25, La27 3.03"}, "bader_charges_e": {"La27": 2.38, "F99": -0.86, "Si109": 2.95, "Cl111": -0.76}, "gap_eV": {"r²SCAN+rVV10": 4.92, "HSE06-D3(BJ)": 6.57}, "dipole_e_Å": -0.08}, {"state": "the path's end", "is": "a minimum", "energy_eV": -0.28, "lengths_Å": {"Cl111–La27": 2.73, "Si109–F99": 1.68, "Si109–Cl111": 3.28, "F99–La27": 2.79}, "bonded_neighbours_Å": {"La27": "9 F at 2.41 to 2.99, Cl111 2.73", "F99": "Si109 1.68, La14 2.58, La27 2.79", "Si109": "H110 1.50, F99 1.68, C116 1.84, C112 1.84", "Cl111": "La27 2.73"}, "bader_charges_e": {"La27": 2.34, "F99": -0.89, "Si109": 3.0, "Cl111": -0.73}, "gap_eV": {"r²SCAN+rVV10": 4.34, "HSE06-D3(BJ)": 5.99}, "dipole_e_Å": -0.01}, {"state": "the surface after the step", "is": "a minimum", "lengths_Å": {"Cl111–La27": 2.96}, "bonded_neighbours_Å": {"La27": "8 F at 2.40 to 2.89, Cl111 2.96", "Cl111": "La27 2.96, La14 2.98, La15 3.20"}, "bader_charges_e": {"La27": 2.37, "Cl111": -0.74}, "gap_eV": {"r²SCAN+rVV10": 5.75, "HSE06-D3(BJ)": 7.5}, "band_edges_from_the_vacuum_eV": {"r²SCAN+rVV10": {"highest_filled": -8.1, "lowest_empty": -2.35}, "HSE06-D3(BJ)": {"highest_filled": -8.76, "lowest_empty": -1.25}}, "dipole_e_Å": -0.19, "other_bonds_since_the_reactants": "La14–Cl111 and La15–Cl111 formed"}, {"state": "the leaving gas", "is": "a molecule of SiC₂H₇F", "lengths_Å": {"Si109–F99": 1.61}, "bonded_neighbours_Å": {"F99": "Si109 1.61", "Si109": "H110 1.49, F99 1.61, C112 1.85, C116 1.85"}, "bader_charges_e": {"F99": -0.88, "Si109": 3.03}, "homo_lumo_gap_eV": {"r²SCAN+rVV10": 7.66, "HSE06-D3(BJ)": 8.0}}]}, "structures": {"about": "Positions in Å of the reacting groups and the atoms that hold them, with the vacuum along +z. The minima and saddles are r²SCAN+rVV10's. The slab is periodic in its plane, so two bonded atoms may be printed a cell apart.", "the path's start": "La14 2.19 -1.18 14.45; La27 4.09 2.27 14.52; F99 2.58 0.79 15.70; Si109 2.43 1.81 18.61; H110 2.90 0.42 18.52; Cl111 3.87 3.00 17.65; C112 0.77 2.04 17.80; H113 0.65 3.05 17.40; H114 0.65 1.30 17.00; H115 -0.03 1.88 18.52; C116 2.41 2.41 20.36; H117 1.72 1.82 20.95; H118 3.40 2.34 20.82; H119 2.09 3.46 20.41", "the saddle": "La14 2.15 -1.21 14.48; La27 4.20 2.35 14.52; F99 2.40 1.00 15.73; Si109 2.23 0.77 17.61; H110 1.97 -0.65 17.11; Cl111 3.77 2.41 17.52; C112 0.62 1.72 17.71; H113 0.72 2.72 17.28; H114 -0.21 1.19 17.23; H115 0.33 1.88 18.75; C116 2.81 0.24 19.31; H117 2.09 -0.48 19.72; H118 3.78 -0.27 19.25; H119 2.92 1.08 20.00", "the path's end": "La14 2.15 -1.26 14.39; La27 4.23 2.39 14.66; F99 2.48 0.70 16.03; Si109 2.10 0.23 17.60; H110 1.51 -1.10 17.22; Cl111 3.89 2.96 17.31; C112 0.77 1.38 18.15; H113 1.14 2.41 18.12; H114 -0.13 1.29 17.54; H115 0.49 1.16 19.18; C116 3.59 -0.05 18.64; H117 3.41 -0.90 19.30; H118 4.43 -0.29 17.99; H119 3.85 0.83 19.22", "the deeper bound state": "La14 2.09 -1.34 14.48; La15 0.03 2.46 14.51; La19 8.38 2.36 14.52; La27 4.12 2.34 14.44; F65 6.45 1.21 13.32; F75 4.29 2.19 12.05; F83 4.04 4.54 13.29; F84 2.01 1.65 13.30; F85 3.99 0.02 13.79; F86 2.14 3.71 15.04; F87 6.21 3.59 14.72; F98 5.51 0.92 15.72; F99 7.66 2.08 16.97; Si109 6.70 1.77 18.27; H110 7.52 2.28 19.39; Cl111 2.07 0.95 16.29; C112 6.49 -0.07 18.41; H113 7.39 -0.59 18.08; H114 6.31 -0.35 19.45; H115 5.64 -0.41 17.82; C116 5.14 2.75 18.10; H117 5.28 3.62 17.47; H118 4.33 2.14 17.69; H119 4.81 3.12 19.08"}, "notes_on_the_results": {"doubts": ["What leaves is still bonded at the path's end (La14–F99), yet its leaving costs little or nothing. The surface's rearrangement afterwards probably hides that cost, so the desorption energy and the largest rise may be far too low."]}, "run_times": ["search for a molecule's low forms with the learned potential OrbMol-v2, 2 runs (11 atoms): 16 s each on 8 vCPUs (AMD EPYC).", "search for the step's paths with the learned potential PET-MAD and D3(BJ) (119 atoms): 3,541 s on 16 vCPUs (AMD EPYC).", "r²SCAN+rVV10 relaxation in our DFT code, with the learned potential PET-MAD choosing the steps, 12 runs (108 to 119 atoms): 36 to 212 s each on 16 vCPUs (AMD EPYC, Intel Xeon).", "r²SCAN+rVV10 single point in our DFT code, with a search for lower electronic states, 15 runs (108 to 119 atoms): 63 to 220 s each on 16 vCPUs (AMD EPYC, Intel Xeon).", "r²SCAN+rVV10 relaxation of a molecule in our DFT code, with the learned potential PET-MAD choosing the steps, 3 runs (11 atoms): 23 to 60 s each on 8 vCPUs (AMD EPYC, Intel Xeon).", "r²SCAN+rVV10 single point of a molecule in our DFT code, with a search for lower electronic states, 5 runs (11 atoms): 29 to 138 s each on 8 vCPUs (AMD EPYC, Intel Xeon).", "r²SCAN+rVV10 search for saddles and their ends in our DFT code, with the learned potential PET-MAD choosing the steps (119 atoms): 3,978 s on 16 vCPUs (Intel Xeon).", "rev-vdW-DF2 single point of a molecule in our DFT code, with a search for lower electronic states, 4 runs (11 atoms): 20 to 28 s each on 8 vCPUs (AMD EPYC).", "RPBE single point of a molecule in our DFT code, with a search for lower electronic states, 4 runs (11 atoms): 12 to 18 s each on 8 vCPUs (AMD EPYC, Intel Xeon).", "HSE06-D3(BJ) single point of a molecule in our DFT code, with a search for lower electronic states, 4 runs (11 atoms): 26 to 51 s each on 8 vCPUs (AMD EPYC).", "ωB97M-V single point of a molecule in our DFT code, with a search for lower electronic states, 2 runs (11 atoms): 71 to 90 s each on 8 vCPUs (AMD EPYC).", "rev-vdW-DF2 single point in our DFT code, with a search for lower electronic states, 5 runs (108 to 119 atoms): 44 to 108 s each on 16 vCPUs (AMD EPYC).", "RPBE single point in our DFT code, with a search for lower electronic states, 5 runs (108 to 119 atoms): 44 to 88 s each on 16 vCPUs (AMD EPYC).", "HSE06-D3(BJ) single point in our DFT code, with a search for lower electronic states, 2 runs (108 atoms): 15 to 19 s each on one H200.", "ωB97M-V single point in our DFT code, with a search for lower electronic states, 3 runs (108 atoms): 28 to 39 s each on one H200.", "rev-vdW-DF2 single points on 4 structures in our DFT code, with a search for lower electronic states (119 atoms): 490 s on 16 vCPUs (AMD EPYC).", "RPBE single points on 4 structures in our DFT code, with a search for lower electronic states (119 atoms): 271 s on 16 vCPUs (AMD EPYC).", "HSE06-D3(BJ) single points on 4 structures in our DFT code, with a search for lower electronic states (119 atoms): 62 s on one H200.", "ωB97M-V single points on 4 structures in our DFT code, with a search for lower electronic states (119 atoms): 175 s on one H200.", "r²SCAN+rVV10 force constants by finite differences in our DFT code, 5 runs (108 to 119 atoms): 249 to 1,850 s each on 16 vCPUs (AMD EPYC, Intel Xeon).", "r²SCAN+rVV10 force constants by finite differences in our DFT code, 2 runs (11 atoms): 246 to 260 s each on 8 vCPUs (AMD EPYC).", "search for bound states with the learned potential PET-MAD and D3(BJ) (119 atoms): 312 s on 16 vCPUs (Intel Xeon).", "HSE06-D3(BJ) single point in our DFT code, with a search for lower electronic states, 3 runs (108 to 119 atoms): 15 to 25 s each on one H100.", "ωB97M-V single point in our DFT code, with a search for lower electronic states, 2 runs (108 to 119 atoms): 35 to 46 s each on one H100.", "search for low forms with the learned potential PET-MAD and D3(BJ) (108 atoms): 1,321 s on 16 vCPUs (AMD EPYC).", "r²SCAN+rVV10 relaxation of a molecule in our DFT code, with the learned potential OrbMol-v2 choosing the steps, 2 runs (11 atoms): 19 to 21 s each on 16 vCPUs (AMD EPYC).", "a run of our DFT code that needed more memory, 2 runs (11 atoms): 24 to 42 s each on 8 vCPUs (AMD EPYC).", "ωB97M-V single point of a molecule in our DFT code, with a search for lower electronic states (11 atoms): 19 s on one H100.", "ωB97M-V single point of a molecule in our DFT code, with a search for lower electronic states (11 atoms): 17 s on one H200."]}